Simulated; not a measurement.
{"formula": "Sr2CaRhO6", "space_group": "Fm-3m", "property": "altermagnetism and spin splitting", "method": {"name": "r²SCAN", "program": "dft", "known_error": "Its classing of a given order agreed with a second analysis for all 137 antiferromagnets in our tests, so it is as sure as the calculated order and structure."}, "notes": ["These values belong to the calculated collinear order, which may well not be the real one, and another order would have others.", "The remaining notes are on the crystal's structure and ground state.", "r²SCAN can choose the wrong magnetic order, or give one to a crystal that really has none."], "caution": "The crystal's structure or ground state is in some doubt; see the notes after the results.", "structure": {"cell": {"a": 8.198}, "sites": [["Sr", "8c", 0.25, 0.25, 0.25], ["Ca", "4a", 0, 0, 0], ["Rh", "4b", 0.5, 0.5, 0.5], ["O", "24e", 0.268, 0, 0]], "relaxed_in": "r²SCAN", "starting_structure": "a calculated one from the Alexandria database"}, "values": {"is_altermagnet": false, "largest_spin_moment_within_a_sphere_μB": 1.27}, "ground_state": {"method": "r²SCAN", "program": "dft", "energy_above_hull_meV_per_atom": 48, "magnetic_order": "antiferromagnetic"}, "notes_on_the_results": {"notes": ["In the calculated order, spins are opposed in 2/3 of the Rh–Rh pairs at 5.80 Å and in none at 8.20 Å. The real crystal's pattern can be another.", "It isn't an altermagnet, since a translation takes one spin's atoms to the other's, which makes the two spins' bands the same at every k-point. None of the orders that were searched is one.", "The remaining notes are on the crystal's structure and ground state.", "The crystal lies 48 meV per atom above another structure of this formula, one from Alexandria in space group P2_1/c.", "Without a U, the gap in r²SCAN of a compound with moments on an open d shell can be several times too narrow.", "The ground state leaves out spin–orbit coupling, which is strong on Rh, and can change or remove the moments, and with them the order and any gap."]}}